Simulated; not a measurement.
{"formula": "CaHPO4", "space_group": "P1", "property": "spontaneous polarisation and its reversal", "method": {"name": "r²SCAN, by the Berry phase along a path from a relaxed non-polar structure, at 0 K", "program": "The DFT code, with our own scripts for that structure, the path, the branch and the barrier", "known_error": "In our only test against measurement of a route that moves protons, the tilting of thiourea's molecules, the polarisation was 1.9 times the measured one, and in ice a route that passes them between molecules gave one opposite to the molecules' own dipoles."}, "notes": ["The polarisation is the change from the reference, a non-polar structure halfway to the reversed crystal, on the one branch that the Berry phase follows over 6 points of a path from there to the crystal, which are interpolated and not relaxed. It is the charge that this route carries, and one that moves other atoms, or turns whole molecules, can give another size or the opposite sign.", "Protons move on this route. One that turns whole molecules or groups right over isn't tried, and may be far easier, with a polarisation of another size or the opposite sign.", "The components add as vectors along the cell's oblique axes, and so aren't projections.", "The reference was relaxed with its symmetry held, and is given with its own axes, origin and order of sites.", "The ideal field comes from the path's steepest slope of the energy against the polarisation, with the whole crystal turning over at once. Real crystals switch at far lower fields, by moving the walls between domains, if they don't break down first.", "Of six far references that were found, DFT was given only the one that a learned potential, PET-OMat, chose after relaxing each itself. No value here is the potential's.", "References were sought only in the crystal's primitive cell. An antipolar order that needs a larger cell wasn't tried, and could lie far lower, even below the crystal.", "The remaining notes are on the crystal's structure and ground state.", "The gap in r²SCAN is typically 20 to 30% too narrow, by our tests."], "caution": "Some of these results are doubtful; see the notes after them.", "values": {"spontaneous_polarisation_μC_per_cm2": 8.4, "switching_barrier_upper_bound_meV_per_atom": 5.0, "polar_well_depth_upper_bound_meV_per_atom": 3.3, "ideal_switching_field_upper_bound_MV_per_cm": 47.9, "its_components_along_the_axes_μC_per_cm2": {"a": 1.9, "b": -2.1, "c": 8.2}, "quanta_between_branches_μC_per_cm2": {"a": 34.3, "b": 35.8, "c": 36.3}, "shifts_along_the_polarisation_Å": {"Ca1": 0.19, "Ca2": -0.12, "Ca3": -0.04, "Ca4": 0.09, "H1": -0.04, "H2": 0.19, "H3": 0.55, "H4": 0.06, "P1": -0.03, "P2": 0.03, "P3": -0.03, "P4": 0.02, "O1": 0.0, "O2": 0.09, "O3": -0.06, "O4": -0.02, "O5": -0.06, "O6": -0.04, "O7": 0.03, "O8": -0.04, "O9": -0.42, "O10": 0.04, "O11": -0.01, "O12": 0.28, "O13": 0.08, "O14": -0.07, "O15": 0.13, "O16": 0.07}, "reference_band_gap_eV": 6.53, "reference_energy_above_the_crystal_meV_per_atom": 3.3, "reference_structure": {"space_group": "P-1", "cell": {"a": 6.609, "b": 6.893, "c": 6.94, "alpha": 75.74, "beta": 88.32, "gamma": 83.9}, "sites": [["Ca", "2i", 0.1615, 0.1577, 0.3191], ["Ca", "2i", 0.4074, 0.2137, 0.7874], ["H", "1a", 0, 0, 0], ["H", "1g", 0, 0.5, 0.5], ["H", "2i", 0.2603, 0.5419, 0.9574], ["P", "2i", 0.0781, 0.7043, 0.21], ["P", "2i", 0.3866, 0.7736, 0.7128], ["O", "2i", 0.0639, 0.3403, 0.6032], ["O", "2i", 0.0657, 0.1633, 0.9601], ["O", "2i", 0.1574, 0.5074, 0.1596], ["O", "2i", 0.1896, 0.9062, 0.6432], ["O", "2i", 0.2419, 0.8306, 0.2404], ["O", "2i", 0.3324, 0.5528, 0.8223], ["O", "2i", 0.4642, 0.2485, 0.4523], ["O", "2i", 0.4977, 0.8562, 0.8632]]}}, "structure": {"cell": {"a": 6.63, "b": 6.913, "c": 7.003, "alpha": 75.92, "beta": 83.64, "gamma": 88.43}, "sites": [["Ca", "1a", 0, 0, 0], ["Ca", "1a", 0.1229, 0.4108, 0.5453], ["Ca", "1a", 0.395, 0.8995, 0.6055], ["Ca", "1a", 0.7236, 0.5485, 0.939], ["H", "1a", 0.3056, 0.2559, 0.218], ["H", "1a", 0.5622, 0.7005, 0.2961], ["H", "1a", 0.6759, 0.2366, 0.8138], ["H", "1a", 0.8261, 0.1736, 0.3173], ["P", "1a", 0.1833, 0.5012, 0.986], ["P", "1a", 0.5034, 0.9983, 0.0608], ["P", "1a", 0.6124, 0.4059, 0.4768], ["P", "1a", 0.9389, 0.9171, 0.5476], ["O", "1a", 0.0389, 0.6697, 0.0111], ["O", "1a", 0.0494, 0.0586, 0.6408], ["O", "1a", 0.0682, 0.3559, 0.9012], ["O", "1a", 0.0823, 0.7486, 0.5205], ["O", "1a", 0.2293, 0.3877, 0.2053], ["O", "1a", 0.3497, 0.9857, 0.9214], ["O", "1a", 0.3826, 0.5702, 0.8622], ["O", "1a", 0.4075, 0.0442, 0.252], ["O", "1a", 0.444, 0.2551, 0.5583], ["O", "1a", 0.5018, 0.6173, 0.4319], ["O", "1a", 0.6444, 0.816, 0.1], ["O", "1a", 0.6621, 0.177, 0.9615], ["O", "1a", 0.7299, 0.3813, 0.2838], ["O", "1a", 0.7374, 0.8486, 0.6676], ["O", "1a", 0.7601, 0.4045, 0.6313], ["O", "1a", 0.8982, 0.0382, 0.3293]], "relaxed_in": "r²SCAN", "starting_structure": "a calculated one from the Materials Project"}, "ground_state": {"method": "r²SCAN", "program": "dft", "energy_above_hull_meV_per_atom": 0, "magnetic_order": "none"}, "notes_on_the_results": {"notes": ["The shifts of the crystal's sites run from the reference to the crystal, and are measured from the mean of the O atoms. The largest shift in any direction is 0.90 Å, of H.", "The path has a hump, 52% of the way from the crystal to the reference. It may be far smaller or absent on a better path, and another route could be easier. Without the hump, the barrier would be the reference's own height.", "The path has a gap at every point that was calculated.", "The search went on to far references, which take a large shear, or a shift of over 1.2 Å for some atom or 0.56 Å as a root mean square. Their paths' values are printed only for comparison, since a real crystal may well not switch by so long a route.", "A far one, in space group P-1, lies 57.3 meV per atom above the crystal. Its unrelaxed path's barrier is 1097 meV per atom, and it carries 98.5 μC/cm².", "The remaining notes are on the crystal's structure and ground state.", "Learned potentials relaxed some other structures of this formula and put them higher, and DFT didn't calculate them, so one may still be lower."]}, "run_times": {"this_property": ["r²SCAN relaxation, 3 runs (28 atoms, 36 k-points): from 9 s (2 steps) to 38 s (23 steps) on 16 vCPUs (AMD EPYC), summing to 62 s.", "r²SCAN single point, 2 runs (28 atoms): 15 s (128 k-points) and 16 s (144 k-points) on 16 vCPUs (AMD EPYC).", "r²SCAN single point with band energies, 4 runs (28 atoms, 36 k-points): from 9 s (bands at 30 k-points) to 24 s (bands at 130 k-points) on 16 vCPUs (AMD EPYC), summing to 63 s.", "r²SCAN single point with Berry-phase polarisation, 16 runs (28 atoms, 4×4×4 k-mesh): 34 to 62 s each on 16 vCPUs (AMD EPYC), summing to 12 min.", "The learned potential PET-OMat, screening of polarisation-switching paths (28 atoms, 6 paths): 1.7 min on 4 vCPUs (AMD EPYC).", "Together these used 4.0 vCPU-hours."]}}